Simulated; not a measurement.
{"formula": "Pd3Ge", "space_group": "I4/mcm", "property": "orbital make-up of the electronic states", "method": {"name": "r²SCAN, with Löwdin's projections of the states", "program": "our DFT code", "known_error": "In our tests on 61 crystals, our DFT code and VASP agreed within 0.05 eV on a centre and 1 point on a share nine times in ten, but another choice of orbitals often changes a share by 10 to 60% of itself, and typically moves a centre by 0.1 eV, or by 0.3 for an early metal's d and 0.7 for a metal's p."}, "notes": ["Our DFT code projects the states on free atoms' orbitals, made orthogonal by Löwdin's method, and our own script averages over energy, so counts and shares are approximate.", "A shell's centre is the mean energy of the middle 80% of its filled states, over all its element's atoms, and its marks are the means around their 10% and 90% points. Its count includes its share of the bonds, so a formally empty shell has one too.", "Energies are from the Fermi level, and states are counted down to −12 eV, or −17 for Ge 4s and Ge 4p. A shell may have gaps between its marks, so its centre is a mean and needn't be a level. Weight in a distant band can pull a mark far out, and the centre too.", "Densities of states are of both spins, and are converged to about 5%, except beside narrow peaks and in dips. Those at the Fermi level are averaged over about 0.1 eV, so beside a steep edge they take in its tail.", "The rest of the states lies in shells that aren't named, such as most elements' outer s, or in no orbital, as between the atoms. Most metals' empty p shells aren't projected on, so their neighbours' counts and shares take in part of that weight."], "caution": "The crystal's structure or ground state is in some doubt; see the notes after the results.", "values": {"filled_shells": {"Pd 4d": {"electrons_per_atom": 9.3, "centre_eV": -2.97, "lower_mark_eV": -5.1, "upper_mark_eV": -1.0}, "Ge 4s": {"electrons_per_atom": 1.5, "centre_eV": -9.03, "lower_mark_eV": -10.6, "upper_mark_eV": -1.5}, "Ge 4p": {"electrons_per_atom": 2.5, "centre_eV": -4.5, "lower_mark_eV": -6.1, "upper_mark_eV": -1.5}}, "states_at_the_fermi_level_per_eV_per_atom": 0.15, "mean_states_per_eV_per_atom_in_ranges_from_the_fermi_level": {"−1.5 to 0 eV": 0.95, "−0.3 to 0 eV": 0.33, "0 to 0.3 eV": 0.11, "0 to 1.5 eV": 0.31}, "shares_at_the_fermi_level_percent": {"Pd 4d": 61, "Ge 4p": 17, "Ge 4s": 9, "the rest": 14}, "states_at_the_fermi_level_per_eV_per_atom_of_its_element": {"Pd 4d": 0.12, "Ge 4s": 0.052, "Ge 4p": 0.096}}, "structure": {"cell": {"a": 5.444, "c": 8.036}, "sites": [["Pd", "4a", 0, 0, 0.25], ["Pd", "8h", 0.1896, 0.6896, 0], ["Ge", "4b", 0, 0.5, 0.25]], "relaxed_in": "r²SCAN", "starting_structure": "a calculated one, made by putting other elements into a structure from the Materials Project or the Crystallography Open Database and relaxing it with the learned potential PET-OMat"}, "ground_state": {"method": "r²SCAN", "program": "our DFT code", "energy_above_hull_meV_per_atom": 21, "magnetic_order": "none"}, "notes_on_the_results": {"notes": ["Within 1.5 eV of the Fermi level the density of states, per eV and atom and averaged over about 0.1 eV, is highest (1.81) at −1.45 eV. Within 1.5 eV of the Fermi level it is lowest (0.097) at +0.10 eV.", "The remaining notes are on the crystal's structure and ground state.", "The crystal lies 21 meV per atom above another structure of this formula, one built by analogy with a form of Pd₃Si, in space group Pnma."]}, "run_times": {"this_property": ["Our DFT code, r²SCAN single point with density of states (8 atoms, 9×9×9 k-mesh, 16×16×16 k-mesh for the density of states): 15 s on 16 vCPUs (AMD EPYC)."]}}